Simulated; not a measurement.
{"formula": "Ba6AmCl2F12", "space_group": "P-6", "property": "relaxed structure and formation energy", "method": {"name": "r²SCAN", "program": "dft", "known_error": "On compounds of Pa to Cm in our tests, with or without rVV10, it missed over 50 measured formation enthalpies by 0.07 to 0.08 eV per atom and 147 volumes by 2.2% on average."}, "notes": ["DFT took every step of the relaxation. No distortion of lower symmetry was looked for, except any that an order of spins or orbitals brings, so the crystal may be unstable against one.", "The values with spin–orbit coupling rest on a further run, with no atom moved and the spins started along c. All the others leave it out. With Pa to Cm we haven't tested the coupling's effect on the formation energy against measurement, and it can differ much between functionals and between programs.", "The hull is built from a list of measured and predicted phases of these elements, in the same method. Most of those were relaxed by a learned potential and then loosely by DFT, which in a few left the potential's cell as it was.", "In our tests the cohesive energies of Th to Cm missed by up to 1 eV per atom.", "The density takes Am's mass number as 243.", "A label such as Ba1 counts that element's sites, in the structure's order.", "Our list of phases has no other structure of this formula, so none was compared.", "Nearly all the compounds of Am from which the hull is built are copies of like elements' compounds, so a missing competing phase is likelier than usual.", "In our tests against measurement, r²SCAN bound trivalent americium too weakly, by about 0.8 eV for each Am atom, and tetravalent by 0.4. So it can make americium divalent where it really isn't.", "Americium has no stable isotope, so this crystal is radioactive.", "With spin–orbit coupling a gap in r²SCAN is usually too narrow, so it needn't be nearer the real one than the gap without.", "r²SCAN can choose the wrong magnetic order, or give one to a crystal that really has none."], "caution": "Some of these results are doubtful; see the notes after them.", "values": {"formation_energy_eV_per_atom": -3.966, "energy_above_hull_meV_per_atom": 6, "cohesive_energy_eV_per_atom": 5.28, "band_gap_eV": 1.32, "gap_is_direct": false, "least_direct_gap_eV": 1.34, "density_g_per_cm3": 5.67, "volume_Å3_per_atom": 19.04, "magnetic_order": "ferromagnetic", "kind_of_order_is_decided_in_this_method": false, "net_moment_μB_per_formula_unit": 7.0, "formation_energy_with_spin_orbit_eV_per_atom": -3.955, "band_gap_with_spin_orbit_eV": 0.74, "dimensions_of_bonding": 3, "is_polar": false, "nearest_neighbours_Å": {"Am–F": 2.42, "Ba–F": 2.59, "Ba–Cl": 3.32}, "neighbours": {"Ba1": "7 F at 2.59 to 2.95 Å and 2 Cl at 3.32 Å", "Ba2": "7 F at 2.63 to 2.71 Å and 2 Cl at 3.34 Å", "Am": "9 F (3 at 2.42 and 6 at 2.81 Å)", "Cl1 and Cl2": "6 Ba at 3.32 to 3.34 Å", "F1": "1 Am at 2.42 Å and 3 Ba (1 at 2.59 and 2 at 2.63 Å)", "F2 and F3": "4 Ba at 2.62 to 2.70 Å", "F4": "3 Ba (1 at 2.71 and 2 at 2.95 Å) and 2 Am at 2.81 Å"}, "shortest_distances_of_other_pairs_Å": {"Ba–Am": 3.82}, "lowest_mixture_of_other_formulas": [{"formula": "BaF2", "space_group": "Fm-3m", "share_of_atoms": 0.612, "formation_energy_eV_per_atom": -4.183, "structure_is_from": "the Materials Project"}, {"formula": "BaClF", "space_group": "P4/nmm", "share_of_atoms": 0.245, "formation_energy_eV_per_atom": -3.637, "structure_is_from": "the Materials Project"}, {"formula": "Am7Cl2F12", "space_group": "P-6", "share_of_atoms": 0.143, "formation_energy_eV_per_atom": -3.638, "structure_is_by_analogy": true}], "energy_above_that_mixture_meV_per_atom": 6}, "structure": {"cell": {"a": 10.538, "c": 4.159}, "sites": [["Ba", "3j", 0.4042, 0.1094, 0], ["Ba", "3k", 0.1111, 0.7127, 0.5], ["Am", "1a", 0, 0, 0], ["Cl", "1c", "1/3", "2/3", 0], ["Cl", "1f", "2/3", "1/3", 0.5], ["F", "3j", 0.1199, 0.2648, 0], ["F", "3j", 0.4327, 0.3714, 0], ["F", "3k", 0.0504, 0.4343, 0.5], ["F", "3k", 0.2067, 0.111, 0.5]], "relaxed_in": "r²SCAN", "before_relaxation": {"source": "a guess, made by putting other elements into another crystal's structure, with its cell estimated from like compounds, by learned potentials and a fit to DFT's volumes", "space_group": "P-6", "cell": {"a": 10.52, "c": 4.147}, "sites": [["Ba", "3j", 0.405, 0.1098, 0], ["Ba", "3k", 0.1124, 0.7148, 0.5], ["Am", "1a", 0, 0, 0], ["Cl", "1c", "1/3", "2/3", 0], ["Cl", "1f", "2/3", "1/3", 0.5], ["F", "3j", 0.1182, 0.2632, 0], ["F", "3j", 0.4319, 0.3711, 0], ["F", "3k", 0.0502, 0.436, 0.5], ["F", "3k", 0.2034, 0.1087, 0.5]]}}, "notes_on_the_results": {"notes": ["Another state ties with parallel spins, which are shown by convention.", "The lowest orders that were compared lie within 1 meV per magnetic atom of each other, so in this method the crystal would order only below about 10 K, if at all, unless other pairs of spins couple more strongly.", "Through its 2 Cl and 7 F, Ba1 shares faces with 4 Ba and 1 Am, edges with 6 Ba, and corners with 4 Ba and 2 Am. Through its 2 Cl and 7 F, Ba2 shares faces with 4 Ba, edges with 6 Ba and 2 Am, and corners with 4 Ba. Through its 9 F, Am shares faces with 3 Ba and 2 Am, edges with 6 Ba, and corners with 6 Ba.", "The formation energy is relative to bcc Ba, distorted double hcp Am (antiferromagnetic in r²SCAN, unlike the real metal), Cl₂ molecules and F₂ molecules.", "The relaxed crystal is itself among the listed phases, one built by analogy with a form of Ba₆EuCl₂F₁₂.", "The magnetic order is undecided, since the lowest states are too close to rank with confidence.", "The gap depends on the order: in r²SCAN and on the same k-points, another state, with opposed spins and no net moment, has a gap that is 0.11 eV wider.", "The band gap is indirect, from H to Γ. Both edges of the gap belong to the majority spin. The least direct gap within one spin lies at Γ. r²SCAN puts the filled 5f levels of americium too high and the empty ones too low, so the real gap may be much wider than r²SCAN's, as it was by 1.5 to 2 eV in our tests of three dioxides."]}, "run_times": {"relaxation_and_ground_state": ["r²SCAN single point, 4 runs (spin-polarised): from 56 s (21 atoms, 24 k-points, light settings) to 2.5 min (21 atoms, 54 k-points) on 4 vCPUs (Intel Xeon), summing to 5.9 min.", "r²SCAN single point, 5 runs (spin-polarised): from 17 s (42 atoms, 12 k-points, light settings) to 3.6 min (42 atoms, 80 k-points) on 16 vCPUs, summing to 6.9 min.", "r²SCAN relaxation (21 atoms, 54 k-points, spin-polarised, 6 steps): 2.3 min on 16 vCPUs (Intel Xeon).", "r²SCAN single point with band energies, 3 runs (21 atoms, spin-polarised): from 41 s (20 k-points, bands at 11 k-points) to 2.5 min (160 k-points, bands at 36 k-points) on 16 vCPUs (Intel Xeon), summing to 4.9 min.", "r²SCAN+SOC single point with band energies, 2 runs (21 atoms, 20 k-points): 3.8 min (bands at 11 k-points) and 26 min (with a search for the band edges over many further k-points) on 16 vCPUs (Intel Xeon).", "Together these used 12 vCPU-hours."]}}